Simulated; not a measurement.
{"formula": "BaLaAgS3", "space_group": "Pnma", "property": "refractive index and optical absorption", "method": {"name": "r²SCAN+rVV10 by independent particles, moved to HSE06's gap, without excitons, local fields, phonons or spin–orbit coupling", "program": "dft", "known_error": "In our tests on 54 crystals with direct gaps over 1.2 eV, it missed the refractive index measured below the gap by 3% on average, while Abbe numbers were about a quarter too high, and absorption near the edge was often only half the measured."}, "notes": ["r²SCAN+rVV10 misplaces the f levels of La, so the transitions from or to them are unreliable.", "The onsets share the error of HSE06's gap. In our tests on 80 compounds of Cu or Ag, HSE06 missed the measured gap by 0.35 eV on average, and was usually too narrow.", "The remaining notes are on the crystal's structure and ground state.", "r²SCAN+rVV10 puts Cu's and Ag's filled d levels too high, so such a compound's gap is typically 0.6 to 1.1 eV too narrow, and can close."], "caution": "The crystal's structure or ground state is in some doubt; see the notes after the results.", "values": {"refractive_index_at_long_wavelengths": 2.4, "electronic_permittivity": 5.78, "refractive_index_at_589_nm": 2.55, "refractive_index_at_589_nm_by_polarisation": {"along a": 2.54, "along b": 2.59, "along c": 2.51}, "birefringence_at_long_wavelengths": 0.069, "birefringence_at_589_nm": 0.08, "abbe_number": null, "onset_of_direct_absorption_at_1_per_μm_eV": 3.17, "onset_above_band_gap_eV": 0.5, "onset_of_direct_absorption_at_10_per_μm_eV": 3.89, "direct_absorption_at_589_nm_per_μm": 0, "efficiency_of_an_ideal_solar_cell_0.5_μm_thick_by_direct_absorption_percent": 3.0}, "structure": {"cell": {"a": 10.778, "b": 4.237, "c": 13.64}, "sites": [["Ag", "4c", 0.2388, 0.25, 0.2227], ["Ba", "4c", 0.2713, 0.25, 0.4978], ["La", "4c", 0.0109, 0.25, 0.7407], ["S", "4c", 0.0466, 0.25, 0.1171], ["S", "4c", 0.2568, 0.25, 0.8298], ["S", "4c", 0.4208, 0.25, 0.1067]], "relaxed_in": "r²SCAN+rVV10", "starting_structure": "a calculated one from the Open Quantum Materials Database"}, "ground_state": {"method": "r²SCAN+rVV10", "program": "dft", "energy_above_hull_meV_per_atom": 0, "magnetic_order": "none"}, "notes_on_the_results": {"notes": ["Every transition is moved up by 0.53 eV, which makes the least direct gap 2.67 eV, as in HSE06. That is also its band gap.", "The transition across r²SCAN+rVV10's least direct gap, at Γ, is forbidden or nearly so: its Kane energy 2|p|²/m is under 0.01 eV. The first transition at that point whose mean Kane energy is 1 eV or more lies 1.00 eV higher.", "Direct absorption that is under 1 per μm, but can still matter in a thick piece, begins at the least direct gap of 2.67 eV.", "Some polarisation reaches 1 per μm at 3.15 eV, and at 3.31 eV all of them do, a spread of 0.16 eV. By axis, it is first reached at 3.31 eV along a, 3.16 eV along b and 3.15 eV along c.", "Up to 10 eV, the mean ε₂, smoothed by 0.1 eV, has peaks of 9.2 at 4.4 eV and 7.1 at 6.2 eV.", "The mean index rises by 0.1202 from 656 to 486 nm, for an Abbe number of 12.9, which doesn't count, since the crystal absorbs at or near those wavelengths.", "Sunlight (AM1.5G) offers 4.3 mA/cm² above the band gap of 2.67 eV, of which a film 500 nm thick on a mirror, with no reflection at its front, absorbs 1.4. With only the radiative loss of a perfect absorber with that gap, a film's efficiency would be 3.0%.", "The remaining notes are on the crystal's structure and ground state.", "Learned potentials relaxed some other structures of this formula and put them higher, and DFT didn't calculate them, so one may still be lower."]}, "run_times": {"this_property": ["HSE06 single point with band energies (24 atoms, 24 k-points, bands at 5 k-points): 50 s on 32 vCPUs (AMD EPYC).", "r²SCAN+rVV10 single point with independent-particle optics (24 atoms, 32 k-points, 296 bands, k·p interpolation between the k-points): 3.4 min on 4 vCPUs (AMD EPYC).", "r²SCAN+rVV10 single point with independent-particle optics (24 atoms, 32 k-points, 1 k-point for the optics, 111 empty bands): 28 s on 16 vCPUs (AMD EPYC).", "Together these used 48 vCPU-minutes."]}}